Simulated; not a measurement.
{"formula": "Gd2Ge2O7", "space_group": "C2/m", "property": "refractive index and optical absorption", "method": {"name": "r²SCAN by independent particles, moved to HSE06's gap, without excitons, local fields, phonons or spin–orbit coupling", "program": "dft", "known_error": "We have no test on magnets, and in our tests on 54 other crystals with direct gaps over 1.2 eV, it missed the refractive index measured below the gap by 3% on average."}, "notes": ["In a magnet one shift for all transitions is crude, and those within an ion's own shell, which colour many such crystals, are missing. r²SCAN misplaces the f levels of Gd, so the transitions from or to them are unreliable.", "The remaining notes are on the crystal's structure and ground state.", "The gap in r²SCAN is typically 20 to 30% too narrow, by our tests.", "r²SCAN can choose the wrong magnetic order, or give one to a crystal that really has none."], "caution": "The crystal's structure or ground state is in some doubt; see the notes after the results.", "values": {"refractive_index_at_long_wavelengths": 1.79, "electronic_permittivity": 3.22, "refractive_index_at_589_nm": 1.82, "refractive_index_at_589_nm_by_polarisation": {"at 5° from c": 1.79, "along b": 1.82, "nearly perpendicular to the bc plane": 1.84}, "birefringence_at_long_wavelengths": 0.045, "birefringence_at_589_nm": 0.047, "abbe_number": 50, "onset_of_direct_absorption_at_1_per_μm_eV": 5.86, "onset_above_band_gap_eV": 0.12, "onset_of_direct_absorption_at_10_per_μm_eV": 6.58, "direct_absorption_at_589_nm_per_μm": 0, "efficiency_of_an_ideal_solar_cell_0.5_μm_thick_by_direct_absorption_percent": 0.0}, "measured": ["Measured on Gd2Ge2O7 (phase not stated): refractive index 1.922."], "structure": {"cell": {"a": 7.114, "b": 9.245, "c": 4.968, "beta": 101.85}, "sites": [["Gd", "4g", 0, 0.3043, 0], ["Ge", "4i", 0.2268, 0, 0.4124], ["O", "2c", 0, 0, 0.5], ["O", "4i", 0.3937, 0, 0.7232], ["O", "8j", 0.2405, 0.1559, 0.2171]], "relaxed_in": "r²SCAN", "starting_structure": "a calculated one from the Alexandria database"}, "ground_state": {"method": "r²SCAN", "program": "dft", "energy_above_hull_meV_per_atom": 18, "magnetic_order": "antiferromagnetic"}, "notes_on_the_results": {"notes": ["Every transition is moved up by 1.18 eV, which makes the least direct gap 5.75 eV, as in HSE06. That is also its band gap.", "The transition across r²SCAN's least direct gap, at Γ, is allowed: its Kane energy 2|p|²/m is 1.21 eV, as a mean over polarisations.", "Some polarisation reaches 1 per μm at 5.76 eV, and at 6.39 eV all of them do, a spread of 0.62 eV. The first polarisation lies at 39° from c and the last along b, 90° apart.", "Up to 13 eV, the mean ε₂, smoothed, has peaks of 3.9 at 8.7 eV and 4.3 at 11.2 eV.", "The onsets share the error of HSE06's gap. In our tests on crystals other than halides to which it gave 4 to 6 eV, HSE06 missed 14 measured band gaps by 0.4 eV on average, nearly always too narrow, and 28 edges of absorption by as much, either way.", "The remaining notes are on the crystal's structure and ground state.", "The crystal lies 18 meV per atom above another structure of this formula, one from OQMD in space group P4_12_12.", "Another structure of this formula, a measured one (COD 1528084) in space group P1, lies 11 meV per atom below the crystal."]}, "run_times": {"this_property": ["HSE06 single point with band energies (11 atoms, 36 k-points, bands at 4 k-points, spin-polarised): 31 s on 16 vCPUs (AMD EPYC).", "r²SCAN single point with independent-particle optics, 2 runs (11 atoms, 256 k-points, spin-polarised): 52 s (1 k-point for the optics, 46 empty bands) and 5.2 min (59 empty bands) on 16 vCPUs (AMD EPYC).", "Together these used 1.8 vCPU-hours."]}}